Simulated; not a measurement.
{"material": "amorphous SiO₂/largely crystalline HfO₂ with an oxide layer of 50% Ce and 50% Li", "family": "dipole layers between amorphous silica and largely crystalline hafnia", "design": {"dopant": "Li", "codopant": "Ce", "share": 50}, "added_cations_1e14_per_cm2": {"Ce": 3.63, "Li": 3.63}, "method": "Learned potentials made this structure. NEP89 quenched the two films, and PET-MAD relaxed them, and then, with every mass set to 25 u, melted the middle of the stack at 5000 K, held it at 3200 K for 4.5 ps, cooled it to 1400 K in 9 ps and then to 100 K, and relaxed it. r²SCAN at 500 eV (PAW, Γ point, dipole correction) then relaxed it for up to 12 steps, towards 0.12 eV/Å. Atoms tagged 0 stayed where the potentials put them, and those tagged 2 moved as one body. The undoped stacks' and crystalline oxides' values were calculated beforehand in the DFT code, with the same PAW files. A threshold shift is the vacuum step of a blank, which is the same stack with a layer of HfO₂, less this stack's.", "check_against_measurements": "This method missed its check: for six elements, differences between mean shifts were 0.32 V off, where 0.25 was allowed and predicting no change gives 0.44. That supports a large change's direction, and not its size. The other quantities are unchecked. No measured shift was compared for Ce. No measured shift was compared for Li.", "limits": "There is no silicon channel, gate metal or fixed charge, and the layer was put at the interface by hand. The potentials have no explicit long-range electrostatics. PET-MAD's energies favour large dipoles more than r²SCAN's do, so it probably exaggerates differences between layers. The slab's free faces can set its gap. The melt's height is fixed by an assumed volume for each oxide, which the added thickness mostly repeats.", "note": "This is one small glass. Its step scatters from glass to glass by 0.6 to 1.2 V, depending on the layer, so only the mean of many is a prediction. A state's shares are as the DFT code divides it among the atoms, and another division would give other shares.", "zero_of_the_shifts": "The blank only adds HfO₂ to HfO₂, which should shift nothing, yet its vacuum step lies 0.26 ± 0.05 V from that of the stack with no layer, for an unknown cause. So the zero of these shifts is unsure by about that much, and those from the blank were mostly more negative than the measured ones.", "threshold_shift_of_all_cells_V": {"mean": -0.729, "standard_error": 0.064, "cells": 121, "mean_from_the_stack_with_no_layer": -0.467}, "r2SCAN": {"vacuum_step_hafnia_less_silica_eV": -0.975, "slab_gap_eV": 1.755, "highest_filled_state_shares": {"Si": 0.0, "O": 0.93, "Hf": 0.07, "Li": 0.0, "Ce": 0.0}, "lowest_empty_state_shares": {"Si": 0.0, "O": 0.04, "Hf": 0.0, "Li": 0.0, "Ce": 0.96}, "threshold_shift_V": -0.292, "largest_force_left_eV_per_angstrom": 0.113, "dopants": {"Ce": {"effective_coordination_number": 4.9, "oxygen_bond_angstrom": 2.208, "share_of_its_oxygens_on_Si": 0.5, "share_of_its_oxygens_on_Hf": 0.38}, "Li": {"effective_coordination_number": 2.97, "oxygen_bond_angstrom": 1.946, "share_of_its_oxygens_on_Si": 0.67, "share_of_its_oxygens_on_Hf": 0.33}}, "Si_O_Si_bridges": 41, "oxygens_on_one_Si": 14, "O_O_bonds": 0}, "structure_from_the_learned_potentials": {"cell_angstrom": [10.5, 10.5, 29.0], "elements": "Si O Si O O O O O O Si O O Si O O O Si O O O Si O O O Si O O O O O Si O Si Si Si Si Si Si O O O O O Si Si O O O Si O O Si O Si Si O O Si O Si O O O O Si O O O O O Si O O O O Hf O O O O Hf O O Hf O Hf Hf O O O O O Hf O Hf O Hf O Hf Hf Hf O Hf O Hf O Hf O Hf O O Hf O O Hf O Hf O O O O O O Hf Hf Hf Hf O O O O Hf O O O O O O O O O Hf O O O Li Ce O O O O O Li Ce O O Ce O Li Li Ce O", "tags": "110101100111101110000000111110101111000111001001001010011001101110010001122221121222121211112112111212122211222112112211121112211222222211112212111111111111111111", "positions_angstrom": [[10.03, 4.648, 16.524], [1.108, 4.368, 16.426], [9.562, 9.841, 6.672], [10.141, 7.855, 11.85], [8.583, 8.67, 6.064], [10.006, 2.232, 12.322], [1.95, 1.308, 12.283], [3.155, 3.699, 8.227], [9.185, 4.072, 5.967], [4.065, 5.809, 11.619], [2.752, 0.51, 9.896], [0.696, 1.181, 14.631], [7.873, 8.048, 9.816], [2.905, 9.26, 7.96], [4.155, 8.841, 10.146], [6.31, 3.067, 10.462], [2.799, 9.442, 9.553], [1.441, 1.63, 7.663], [7.373, 2.01, 6.147], [2.531, 6.176, 7.677], [7.741, 3.559, 6.598], [5.068, 5.57, 7.957], [2.299, 7.861, 5.736], [6.284, 1.317, 8.418], [0.865, 2.052, 13.258], [1.449, 2.773, 10.01], [9.266, 8.866, 9.669], [5.844, 2.192, 12.936], [3.502, 1.386, 14.917], [8.574, 0.166, 7.689], [5.227, 8.624, 11.337], [7.752, 3.458, 8.254], [2.416, 7.064, 13.751], [7.212, 2.39, 9.346], [5.272, 3.048, 11.725], [9.239, 1.11, 11.366], [7.122, 0.737, 7.162], [2.515, 6.272, 6.059], [0.587, 4.054, 7.683], [2.279, 8.624, 13.267], [10.428, 0.043, 11.114], [3.566, 5.563, 10.086], [2.121, 0.061, 5.759], [1.067, 1.28, 6.094], [9.31, 6.394, 11.649], [4.037, 5.784, 5.583], [10.129, 0.573, 5.76], [1.466, 8.708, 10.112], [3.575, 5.255, 8.511], [0.416, 9.106, 7.184], [10.3, 5.182, 11.508], [7.108, 8.424, 6.763], [8.207, 4.235, 19.46], [5.492, 5.781, 6.396], [1.964, 9.177, 6.634], [6.742, 8.747, 10.745], [5.015, 7.093, 11.803], [1.657, 3.068, 8.399], [7.347, 8.009, 8.322], [2.519, 1.766, 10.842], [8.28, 6.59, 10.385], [6.373, 9.893, 6.604], [2.708, 6.022, 12.494], [3.879, 2.539, 11.071], [10.493, 8.968, 10.718], [0.985, 2.749, 5.385], [1.237, 5.369, 5.511], [8.644, 1.924, 10.068], [6.233, 7.219, 6.13], [6.572, 4.59, 6.07], [0.334, 4.105, 6.082], [8.405, 6.351, 12.993], [10.398, 8.78, 16.227], [2.221, 8.241, 21.795], [0.458, 3.308, 23.61], [3.97, 7.127, 22.081], [5.715, 5.721, 21.596], [0.52, 1.65, 19.958], [3.881, 3.849, 16.196], [7.474, 0.501, 23.547], [5.58, 5.901, 19.346], [3.966, 3.312, 23.608], [0.464, 0.499, 23.553], [3.963, 1.876, 22.083], [2.121, 6.79, 17.991], [0.47, 7.125, 22.088], [8.681, 10.11, 19.579], [7.461, 3.31, 23.606], [5.209, 7.236, 17.77], [9.446, 3.242, 17.141], [7.624, 1.146, 15.476], [5.024, 9.664, 12.557], [9.212, 4.46, 23.183], [8.013, 0.41, 12.057], [3.509, 8.317, 18.365], [2.208, 0.464, 21.598], [9.412, 2.75, 19.053], [9.364, 0.693, 18.117], [9.134, 5.929, 19.492], [2.211, 4.459, 23.183], [1.968, 5.432, 19.525], [5.713, 2.992, 21.788], [4.473, 3.219, 17.951], [3.962, 5.751, 23.549], [0.459, 1.874, 22.081], [3.976, 8.56, 23.61], [2.283, 0.82, 19.29], [9.818, 6.047, 17.489], [5.714, 4.461, 23.177], [7.469, 8.56, 23.608], [5.72, 8.244, 21.786], [5.692, 0.648, 19.481], [0.499, 6.885, 19.997], [9.212, 5.72, 21.602], [0.435, 7.962, 17.932], [9.251, 5.053, 15.183], [9.222, 9.712, 23.179], [9.223, 8.242, 21.794], [3.815, 7.032, 14.623], [0.984, 6.614, 14.328], [3.53, 8.92, 16.485], [0.474, 8.557, 23.615], [6.901, 9.69, 18.943], [5.328, 7.634, 15.773], [2.28, 2.913, 15.728], [7.465, 1.876, 22.077], [5.722, 9.709, 23.178], [7.346, 6.787, 19.948], [3.97, 1.909, 19.933], [5.717, 0.468, 21.596], [7.46, 5.753, 23.555], [7.469, 7.127, 22.082], [3.966, 0.501, 23.551], [2.211, 2.988, 21.798], [9.218, 0.467, 21.592], [2.206, 5.716, 21.6], [1.619, 9.46, 18.622], [9.288, 8.346, 18.929], [3.907, 7.034, 19.994], [5.962, 4.495, 18.083], [0.464, 5.749, 23.56], [2.221, 9.71, 23.183], [7.624, 1.563, 19.962], [9.212, 2.994, 21.79], [7.082, 6.913, 15.301], [0.944, 5.066, 13.027], [6.717, 0.296, 13.677], [5.569, 1.559, 17.755], [4.02, 9.976, 19.334], [1.504, 3.418, 13.794], [2.465, 1.953, 17.633], [5.672, 9.548, 15.26], [7.499, 5.161, 14.327], [9.259, 7.323, 14.732], [0.323, 4.312, 19.423], [8.612, 9.451, 14.422], [9.482, 0.33, 15.858], [4.974, 4.584, 12.158], [10.212, 3.61, 10.723], [6.276, 0.356, 16.6], [3.327, 9.986, 14.477], [3.737, 4.554, 19.324]]}, "structure_after_r2SCAN": {"cell_angstrom": [10.5, 10.5, 29.0], "elements": "Si O Si O O O O O O Si O O Si O O O Si O O O Si O O O Si O O O O O Si O Si Si Si Si Si Si O O O O O Si Si O O O Si O O Si O Si Si O O Si O Si O O O O Si O O O O O Si O O O O Hf O O O O Hf O O Hf O Hf Hf O O O O O Hf O Hf O Hf O Hf Hf Hf O Hf O Hf O Hf O Hf O O Hf O O Hf O Hf O O O O O O Hf Hf Hf Hf O O O O Hf O O O O O O O O O Hf O O O Li Ce O O O O O Li Ce O O Ce O Li Li Ce O", "tags": "110101100111101110000000111110101111000111001001001010011001101110010001122221121222121211112112111212122211222112112211121112211222222211112212111111111111111111", "positions_angstrom": [[9.772, 4.882, 16.626], [0.843, 4.556, 16.531], [9.562, 9.841, 6.672], [10.05, 7.885, 11.892], [8.583, 8.67, 6.064], [9.948, 2.264, 12.29], [1.932, 1.457, 12.362], [3.155, 3.699, 8.227], [9.185, 4.072, 5.967], [3.978, 5.748, 11.641], [2.588, 0.396, 10.002], [0.477, 1.147, 14.602], [7.795, 8.072, 9.839], [2.905, 9.26, 7.96], [4.013, 8.694, 10.165], [6.334, 3.04, 10.51], [2.692, 9.358, 9.557], [1.441, 1.63, 7.663], [7.373, 2.01, 6.147], [2.531, 6.176, 7.677], [7.741, 3.559, 6.598], [5.068, 5.57, 7.957], [2.299, 7.861, 5.736], [6.284, 1.317, 8.418], [0.744, 2.098, 13.31], [1.411, 2.762, 10.005], [9.153, 8.947, 9.745], [5.622, 2.014, 12.885], [3.26, 1.522, 15.136], [8.574, 0.166, 7.689], [5.112, 8.519, 11.332], [7.752, 3.458, 8.254], [2.324, 7.166, 13.74], [7.215, 2.388, 9.349], [5.183, 2.948, 11.675], [9.226, 1.12, 11.33], [7.122, 0.737, 7.162], [2.515, 6.272, 6.059], [0.587, 4.054, 7.683], [2.144, 8.711, 13.231], [10.44, 0.053, 11.157], [3.509, 5.536, 10.093], [2.121, 0.061, 5.759], [1.067, 1.28, 6.094], [9.19, 6.434, 11.707], [4.037, 5.784, 5.583], [10.129, 0.573, 5.76], [1.333, 8.618, 10.045], [3.575, 5.255, 8.511], [0.416, 9.106, 7.184], [10.154, 5.196, 11.619], [7.108, 8.424, 6.763], [7.89, 4.483, 19.532], [5.492, 5.781, 6.396], [1.964, 9.177, 6.634], [6.617, 8.73, 10.738], [5.011, 6.974, 11.797], [1.657, 3.068, 8.399], [7.347, 8.009, 8.322], [2.444, 1.732, 10.845], [8.222, 6.619, 10.396], [6.373, 9.893, 6.604], [2.643, 6.069, 12.522], [3.873, 2.419, 10.887], [10.421, 8.977, 10.744], [0.985, 2.749, 5.385], [1.237, 5.369, 5.511], [8.683, 1.946, 10.015], [6.233, 7.219, 6.13], [6.572, 4.59, 6.07], [0.334, 4.105, 6.082], [8.245, 6.486, 13.023], [10.106, 8.968, 16.282], [1.873, 8.511, 21.888], [0.11, 3.578, 23.704], [3.622, 7.398, 22.175], [5.368, 5.991, 21.69], [0.142, 1.84, 20.04], [3.629, 4.034, 16.353], [7.126, 0.771, 23.64], [5.241, 6.198, 19.455], [3.618, 3.582, 23.702], [0.117, 0.769, 23.646], [3.616, 2.147, 22.177], [1.798, 7.042, 18.077], [0.122, 7.395, 22.182], [8.405, 10.371, 19.72], [7.114, 3.581, 23.7], [4.931, 7.505, 17.832], [9.132, 3.497, 17.219], [7.391, 1.302, 15.318], [4.883, 9.556, 12.543], [8.865, 4.73, 23.277], [7.953, 0.43, 11.931], [3.204, 8.558, 18.366], [1.861, 0.734, 21.692], [9.066, 2.986, 19.127], [8.957, 0.927, 18.146], [8.798, 6.172, 19.588], [1.864, 4.73, 23.277], [1.627, 5.696, 19.625], [5.366, 3.262, 21.882], [4.178, 3.464, 18.153], [3.615, 6.022, 23.643], [0.112, 2.144, 22.175], [3.628, 8.83, 23.704], [1.954, 1.04, 19.399], [9.545, 6.27, 17.588], [5.367, 4.732, 23.271], [7.122, 8.83, 23.701], [5.373, 8.514, 21.88], [5.39, 0.85, 19.56], [0.166, 7.154, 20.083], [8.865, 5.99, 21.696], [0.112, 8.206, 18.036], [9.033, 5.307, 15.263], [8.875, 9.983, 23.273], [8.876, 8.512, 21.888], [3.702, 7.183, 14.635], [0.896, 6.717, 14.34], [3.235, 9.11, 16.461], [0.127, 8.827, 23.709], [6.607, 9.84, 19.36], [5.128, 7.888, 15.828], [2.049, 3.098, 15.881], [7.118, 2.146, 22.171], [5.375, 9.98, 23.272], [7.021, 7.029, 20.044], [3.654, 2.149, 20.021], [5.37, 0.738, 21.69], [7.113, 6.023, 23.649], [7.122, 7.398, 22.176], [3.619, 0.771, 23.645], [1.863, 3.258, 21.892], [8.871, 0.737, 21.685], [1.858, 5.986, 21.694], [1.296, 9.718, 18.664], [8.965, 8.617, 18.997], [3.568, 7.337, 20.066], [5.637, 4.752, 18.241], [0.116, 6.019, 23.654], [1.874, 9.98, 23.277], [7.307, 1.829, 20.048], [8.864, 3.265, 21.883], [6.885, 7.232, 15.317], [0.789, 5.128, 13.142], [6.629, 0.143, 13.532], [5.303, 1.818, 17.853], [3.698, 10.23, 19.332], [1.28, 3.476, 13.922], [2.116, 2.176, 17.759], [5.381, 9.801, 15.246], [7.279, 5.491, 14.411], [9.181, 7.509, 14.714], [0.009, 4.544, 19.535], [8.462, 9.606, 14.386], [9.167, 0.532, 15.919], [4.795, 4.452, 12.169], [10.125, 3.651, 10.747], [5.598, 1.168, 16.163], [3.097, 10.171, 14.453], [3.399, 4.826, 19.467]]}, "run_times": ["melt and quench of 2 cells with the learned potential PET-MAD, 64 runs (162 atoms): 2,129 to 5,358 s each on 4 vCPUs (AMD EPYC, Intel Xeon).", "r²SCAN relaxation, 128 runs (162 atoms): 332 to 5,263 s each on 16 vCPUs (AMD EPYC, Intel Xeon).", "HSE06 single point, 4 runs (162 atoms): 456 to 1,578 s each on 16 vCPUs (AMD EPYC, Intel Xeon)."]}